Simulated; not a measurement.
{"formula": "Li4SeO5", "space_group": "C2/c", "property": "point defect", "of": {"defect": "Tm on Li's site", "site": ["Li", "8f", 0.1063, 0.1717, 0.4432]}, "method": {"name": "r²SCAN supercell at one k-point, searched from several starting structures in PBEsol, relaxed in VASP, given its energies by single points in our DFT code, corrected for its size, and set against HSE06's band edges, with the 4f electrons of Tm held in the core, as many as Tm³⁺ has", "program": "VASP 6.6.1 for the supercells' structures, with our DFT code for their energies, our DFT code for the band edges and the permittivity, and pydefect 0.10.1 for the correction", "known_error": "This sort of defect wasn't checked systematically, but donors' levels deeper than 0.1 eV were 0.4 eV from measured ones on average, and anion vacancies' 0.6 eV; any level at which the 4f shell of Tm gains or loses an electron is missing, and so is any charge that needs one; formation energies were 0.5 eV off for Schottky and Frenkel pairs, nearly all in halides, and a like calculation of neutral oxygen vacancies was 0.8 eV off. All those tests but the oxygen vacancies' had VASP's energies for the supercells, and not our DFT code's. The cells weren't relaxed again in our DFT code, which would usually change the energies only slightly. A capture's relaxation and emission peak are more sensitive to that."}, "notes": ["Charges from +2 to 0 were calculated, in a supercell of 80 atoms whose images lie 9.7 Å apart. There, at one mean-value k-point, away from Γ, VASP relaxed twelve defect structures with PBEsol, and then, with r²SCAN, the best at each charge that the defect held. A relaxation stops, often at its first step in the second functional, once it is predicted to gain under 4 meV more in the first or 8 meV in the second, and that gain is counted. One that runs out of steps may have up to 50 meV left. The size correction (after Kumagai and Oba) uses a static permittivity of 5.8 to 12.8 by axis. Of two sites it is on the one that is lowest at a charge of +2, by 0.42 eV in PBEsol. Its other charges were started only there, and on another site its levels may differ.", "The competing phases have Tm only as trivalent, so a real phase with another valence could raise the defect's least cost.", "The remaining notes are on the crystal's structure and ground state.", "The gap in r²SCAN is typically 20 to 30% too narrow, by our tests."], "caution": "Some of these results are doubtful; see the notes after them.", "values": {"host_band_gap_eV": 4.81, "stable_charges": [2, 0], "further_charges_may_be_stable": true, "transition_levels": [{"charges": "+2/0", "above_valence_band_eV": 2.5, "below_conduction_band_eV": 2.3}], "formation_energy_with_fermi_level_at_valence_band_top_eV": {"+2": -1.3, "+1": 1.27, "0": 3.7}, "formation_energy_with_fermi_level_in_mid_gap_eV": 3.5, "growth_for_these_energies": {"favours_the_defect": "most", "chemical_potentials_from_elements_at_0_K_eV": {"Tm": -8.43, "Li": -2.46}, "in_equilibrium_with": ["solid Li₂SeO₃ (structure by analogy)", "solid LiTmO₂ (structure by analogy)"]}, "capture_of_a_carrier": {"charge_before": 0, "captures": "hole", "zero_phonon_line_eV": 2.44, "relaxation_energy_eV": 1.15, "mean_phonon_energy_meV": 62, "huang_rhys_factor": 18.6, "classical_barrier_to_nonradiative_capture_eV": 0.36, "emission_peak_if_radiative_eV": 1.29, "emission_width_at_300_K_eV": 0.69}}, "structure": {"cell": {"a": 8.692, "b": 5.725, "c": 7.797, "beta": 98.22}, "sites": [["Li", "8f", 0.1063, 0.1717, 0.4432], ["Li", "8f", 0.1984, 0.3354, 0.1464], ["Se", "4e", 0, 0.6714, 0.25], ["O", "4e", 0, 0.3711, 0.25], ["O", "8f", 0.0889, 0.1785, 0.9265], ["O", "8f", 0.178, 0.3288, 0.6596]], "relaxed_in": "r²SCAN", "starting_structure": "a calculated one from the Materials Project"}, "ground_state": {"method": "r²SCAN", "program": "our DFT code", "energy_above_hull_meV_per_atom": 0, "magnetic_order": "none"}, "notes_on_the_results": {"notes": ["Aligned by the mean electrostatic potential, HSE06's valence-band top lies 0.88 eV below r²SCAN's, and its conduction-band bottom 0.49 eV above r²SCAN's, whose gap is 3.44 eV with the supercell's settings. Unless it is said below, a deep level stays put while those edges move, so its depth changes by that edge's shift.", "The formation energies and levels are from single points in our DFT code with r²SCAN, at the same k-point, on the structures that VASP relaxed: the perfect cell's and the defect's at charges of +2, +1 and 0. The elements' energies are our DFT code's too, as the chemical potentials are. The structures, the spins, the orbitals that decide which states count and the relaxation that follows a capture are VASP's. So are r²SCAN's own gap and band edges above, and the energy by which the perfect crystal traps a carrier, which therefore compares only roughly with the energies here. Our DFT code holds the 4f electrons of Tm in the core too, with an f projector that was set by agreement with VASP.", "The level (+2/0) takes more than one electron at once, but there the charge +1 lies 0.07 eV higher, so near that a negative U isn't shown.", "At a charge of +2, it has 5 O at 2.07 to 2.22 Å, where Li had 5 O at 1.93 to 2.14 Å. At a charge of 0, it has 5 O at 2.02 to 2.24 Å, where Li had 5 O at 1.93 to 2.14 Å, and one O atom has moved 0.7 Å off its site.", "At a charge of 0 the defect can capture a hole from the valence-band top, which frees 2.44 eV. The atoms then move, by 3.0 amu^½ Å in mass-weighted distance, and give 1.15 eV to phonons, so the emission peaks at 1.29 eV. Of that relaxation, 0.40 eV is the correction for the cell's size, mostly for the ions' polarisation beyond it. The motion and its forces are only those within the cell. By the forces that set off that motion, the phonons' mean energy is 62 meV, and so the Huang–Rhys factor is 19. That makes the band 0.63 eV wide at half its height in the cold, and 0.69 eV at 300 K. The two states' parabolas cross 0.36 eV up, which is the classical barrier to capture without light. Any error in HSE06's gap passes into these energies. This capture is at the level (+1/0), 2.44 eV above the valence-band top and 2.37 eV below the conduction-band bottom. That isn't among the levels above, since the state at a charge of +1 misses being stable by 0.07 eV where it comes nearest. In that state, with one unpaired electron and 67% of the atoms' spin on two O and one Se, it has 5 O at 2.02 to 2.15 Å, where Li had 5 O at 1.93 to 2.14 Å. Stiff modes rule the phonons' mean energy, so the Huang–Rhys factor is a lower bound. This isn't the light of a transition within Tm's own d or f shells, which wasn't calculated. The hole is taken from its band's edge, though by this method it first traps itself in this crystal, by 0.94 eV, which would lower the zero-phonon line by as much. In our tests in GaN, this method's emission peaks were 0.15 to 0.9 eV too low.", "The 4f electrons of Tm are held in the core, so any band edge, level or trapping that they would bring is left out. No run was made at a negative charge, since the search stops where PBEsol shows no level of the defect's own for more electrons, so such a state isn't ruled out.", "O₂ is taken as no richer than at 1000 K and 1 bar, and all else is at 0 K. With the Fermi level less than 0.65 eV above the valence-band top its energy is below zero, so it would form until it had pushed the Fermi level back.", "Only the nearest neighbours are listed, so longer bonds may be left out. HSE06 often makes so wide a gap too narrow, by a few tenths of an eV or, in the widest, by over 2 eV, so levels may lie further from one edge or both than is given, and one just inside the true gap may be missed. The edges' error also passes into the formation energies of charged states, and of those with a shallow or localised carrier.", "The remaining notes are on the crystal's structure and ground state.", "Learned potentials relaxed some other structures of this formula and put them higher, and DFT didn't calculate them, so one may still be lower."]}, "run_times": {"this_property": ["Our DFT code, r²SCAN single point (20 atoms, 48 k-points): 14 s on 4 vCPUs (Intel Xeon Platinum 8175M).", "Our DFT code, HSE06 single point with band energies (20 atoms, 30 k-points, bands at 2 k-points): 23 s on 16 vCPUs (AMD EPYC).", "Our DFT code, r²SCAN single point with band energies (20 atoms, 108 k-points, bands at 4 k-points): 7 s on 4 vCPUs (AMD EPYC).", "Our DFT code, r²SCAN DFPT Γ-point phonons, permittivity and Born charges with their ground state (20 atoms, 48 k-points, further k-points of its own for the field's response): 25 s on 16 vCPUs (AMD EPYC).", "pydefect, finite-size charge corrections, 11 runs: 2 to 3 s each on 4 vCPUs (AMD EPYC), summing to 30 s.", "Our DFT code, r²SCAN single point, 3 runs (80 atoms, 1 k-point): from 18 s to 26 s (spin-polarised, charged cell) on 16 vCPUs (Intel Xeon), summing to 63 s.", "Our DFT code, r²SCAN single point (80 atoms, 1 k-point): 19 s on 4 vCPUs (Intel Xeon).", "Its runs, timed or not, include those on the perfect crystal, and any on an element, but not those behind its hull of competing phases."]}}